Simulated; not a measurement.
{"formula": "Zr5CoSb3", "space_group": "P6_3/mcm", "property": "Mössbauer parameters", "of": {"nucleus": "121Sb"}, "method": {"name": "r²SCAN", "program": "dft", "known_error": "In our tests its isomer shifts missed 16 measured ones by 0.5 mm/s on average, and its quadrupole couplings missed 83 measured ones of various elements, three of them Sb's, by 10% in the median."}, "notes": ["The parameters are for atoms at rest. Velocities are for the γ ray of 37.13 keV. The coupling is eQVzz, for the ground level's tabulated quadrupole moment Q of −543 mb (Stone, IAEA, INDC(NDS)-0833, 2021).", "The hyperfine field rests on the calculated magnetic order, leaves out its orbital and dipolar parts, and isn't given as a value. At Sb in Pd₂MnSb it was 15% too large (Phys. Rev. C 13, OSTI 7362589).", "The isomer shift is against InSb, from the density at the nucleus by a straight line that is fitted to the measured shifts of 16 sites. In our tests that line put InSb itself at +0.47 mm/s, and not at zero. How well it ranks similar crystals hasn't been tested.", "Spin–orbit coupling is left out, which can move the gradients at and beside Sb. In our tests it moved some heavy elements' by next to nothing, and Bi's in Bi₂Se₃ by over half.", "The gradients are those of the magnetic state, whose order, uneven filling of the orbitals or slight distortion can give a site a gradient or an asymmetry that the structure's symmetry forbids.", "The remaining notes are on the crystal's structure and ground state.", "r²SCAN puts the magnetic metals Cr, Fe and Co too low in energy beside many of their compounds, so one that has been made can seem unstable, most of all where that element is among its competing phases.", "r²SCAN can give a metal moments that are too large, or that the real one lacks, and can choose the wrong order."], "values": {"sites": {"Sb": {"isomer_shift_mm_per_s": 1.86, "quadrupole_coupling_mm_per_s": 2.9, "Vzz_1e21_V_per_m2": -6.62, "asymmetry": 0.78, "Vzz_axis": "at right angles to c", "contact_hyperfine_field_T": null}}}, "structure": {"cell": {"a": 8.632, "c": 5.774}, "sites": [["Zr", "4d", "1/3", "2/3", 0], ["Zr", "6g", 0.2537, 0, 0.25], ["Co", "2b", 0, 0, 0], ["Sb", "6g", 0.6097, 0, 0.25]], "relaxed_in": "r²SCAN", "starting_structure": "a calculated one from the Materials Project"}, "ground_state": {"method": "r²SCAN", "program": "dft", "energy_above_hull_meV_per_atom": 17, "magnetic_order": "antiferromagnetic"}, "notes_on_the_results": {"notes": ["At Sb the calculation gives a contact hyperfine field of zero.", "By Löwdin's projections, Sb's valence shell holds 1.49 s and 3.69 p electrons, of which the p orbital along the axis of Vzz holds 1.26 electrons, and the two across it 1.21 each on average. These counts move charge from anions to cations, so they compare only between sites with like neighbours, and to about 0.03 electron. In our tests an imbalance of under 0.2 electron followed the gradient poorly. In a few test crystals an s electron was worth about −19 mm/s of shift, and a p electron +1."]}, "run_times": {"this_property": ["r²SCAN single point with electric field gradients, 2 runs (18 atoms, spin-polarised): 59 s (704 k-points) and 81 s (324 k-points) on 16 vCPUs (AMD EPYC).", "r²SCAN single point (18 atoms, 324 k-points, spin-polarised): 90 s on 16 vCPUs (AMD EPYC).", "Together these used 61 vCPU-minutes."]}}